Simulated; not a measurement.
{"material": "amorphous As₄₅Sb₁₃Te₄₂", "family": "chalcogenide glasses", "design": {"Ge": 0, "As": 45, "Sb": 13, "Si": 0, "Ga": 0, "chalcogens": {"Te": 100}}, "nominal_atomic_percent": {"As": 45, "Sb": 13, "Te": 42.0}, "method": "One small cell of this glass, which a learned potential quenched from the melt. r²SCAN-D3 in the DFT code relaxed the atoms without spin, in a cell whose volume the potential had set, and HSE06 was run on the result. A gap lies between a cell's highest filled and lowest empty levels at Γ. The gap without tail states leaves about four orbitals per hundred atoms out of each band. The formation energy is from the elements' crystals, with no correction. The quench is many orders of magnitude faster than any real melt's, and the glass has no hydrogen or pores, so a deposited film may be denser or lighter. This composition may crystallise or unmix when it is really melted. In tests r²SCAN-D3 lowered the potential's resting cells by 20 to 75 meV/atom, so the potential's structures are approximate. No glass with Sb and without Ge was compared with measurements. In such selenides this potential has given Sb four Se at 2.72 Å, where measured Ge–Ga–Sb–Se glasses have three at 2.58 Å, so this network may be its artefact.", "check_against_measurements": "None of these values has been checked against measurements.", "atoms_in_the_cell": {"As": 36, "Sb": 10, "Te": 34}, "shows_crystalline_order": false, "formation_energy_ev_per_atom": 0.093, "r2scan_gap_ev": 0.444, "r2scan_gap_without_tail_states_ev": 1.004, "hse06_gap_ev": 0.706, "hse06_gap_without_tail_states_ev": 1.303, "relaxation": {"converged": true, "steps": 15, "energy_change_ev": -2.876, "largest_force_left_ev_per_angstrom": 0.064}, "structure_from_the_learned_potential": {"cubic_cell_side_angstrom": 13.585, "positions_angstrom": {"As": [[3.288, 10.172, 9.377], [10.171, 1.369, 2.916], [10.289, 12.096, 4.959], [4.498, 11.028, 12.831], [7.221, 1.824, 1.29], [4.758, 2.082, 12.458], [0.932, 10.15, 8.546], [10.202, 11.069, 12.975], [0.915, 7.807, 7.636], [0.642, 6.791, 3.179], [5.79, 8.017, 11.089], [7.735, 10.612, 13.001], [3.748, 8.745, 12.242], [5.109, 5.556, 6.662], [10.024, 10.411, 3.07], [8.026, 12.384, 5.936], [12.801, 8.313, 4.782], [7.563, 9.993, 2.867], [5.317, 3.675, 5.018], [10.947, 10.513, 10.653], [4.248, 8.142, 8.302], [9.777, 13.5, 12.879], [12.243, 0.273, 13.401], [8.727, 13.443, 1.546], [7.244, 2.166, 12.423], [5.774, 1.705, 6.479], [7.728, 8.121, 12.668], [6.966, 8.308, 4.654], [2.379, 6.747, 9.346], [1.286, 7.496, 0.896], [2.997, 5.494, 12.573], [2.84, 8.536, 6.254], [12.153, 2.752, 13.182], [8.022, 1.311, 5.518], [10.531, 8.075, 3.811], [2.661, 12.259, 11.654]], "Sb": [[5.198, 5.336, 10.891], [13.33, 3.327, 8.93], [1.285, 3.708, 5.191], [2.177, 2.667, 1.357], [0.121, 13.539, 6.009], [13.4, 9.738, 0.756], [6.806, 2.597, 8.8], [10.184, 5.389, 10.649], [3.934, 8.077, 1.322], [11.312, 12.784, 9.101]], "Te": [[4.883, 0.584, 1.059], [3.112, 6.716, 4.356], [0.823, 0.052, 8.724], [6.988, 10.892, 10.456], [4.185, 4.721, 1.213], [3.073, 4.481, 8.119], [13.405, 9.569, 10.888], [4.281, 0.456, 10.487], [12.396, 2.576, 6.221], [8.369, 13.074, 9.39], [11.254, 10.787, 7.033], [0.062, 10.444, 3.563], [1.598, 3.304, 12.161], [7.237, 5.378, 8.285], [9.147, 7.898, 6.053], [7.75, 4.288, 4.21], [2.365, 1.157, 4.728], [9.393, 2.122, 7.624], [3.6, 10.855, 1.721], [7.256, 6.491, 2.59], [11.925, 5.772, 8.438], [11.136, 7.942, 0.622], [13.553, 4.173, 2.62], [9.166, 8.138, 10.389], [2.743, 11.118, 5.468], [7.436, 4.804, 12.629], [1.528, 13.175, 0.269], [10.095, 3.405, 1.209], [6.475, 12.181, 3.837], [12.451, 0.216, 2.437], [4.389, 11.888, 7.652], [12.254, 6.071, 12.497], [11.172, 2.349, 10.702], [6.501, 9.822, 7.195]]}}, "structure_relaxed_by_dft": {"cubic_cell_side_angstrom": 13.585, "positions_angstrom": {"As": [[2.824, 9.718, 9.384], [10.391, 1.687, 2.617], [10.157, 12.027, 4.598], [4.599, 11.044, 12.868], [7.283, 1.953, 1.325], [4.956, 2.16, 12.325], [0.528, 9.642, 8.439], [10.256, 11.067, 12.858], [0.613, 7.283, 7.51], [0.877, 6.885, 3.377], [5.776, 8.005, 11.207], [7.773, 10.71, 12.762], [3.819, 8.708, 12.481], [5.195, 5.345, 6.856], [9.82, 10.217, 2.935], [7.969, 12.052, 5.815], [12.552, 8.938, 5.172], [7.366, 9.698, 2.751], [5.739, 3.577, 5.186], [10.886, 10.832, 10.436], [3.977, 7.861, 8.19], [9.65, 13.457, 12.827], [12.096, 0.325, 12.978], [8.871, 0.025, 1.595], [7.504, 2.298, 12.461], [5.848, 1.551, 6.587], [7.741, 8.205, 12.758], [6.847, 7.96, 4.487], [2.041, 6.372, 9.33], [1.656, 7.556, 1.188], [2.931, 5.472, 12.678], [2.576, 8.245, 6.211], [12.057, 2.766, 12.625], [7.856, 0.887, 5.288], [10.472, 8.104, 4.052], [2.933, 12.248, 11.415]], "Sb": [[5.106, 5.354, 11.024], [13.064, 3.431, 8.952], [1.373, 4.098, 5.51], [2.248, 2.67, 1.642], [0.285, 0.055, 6.078], [0.328, 9.846, 0.844], [7.077, 2.415, 8.889], [10.53, 5.621, 11.329], [4.201, 8.267, 1.554], [11.392, 13.161, 9.105]], "Te": [[4.947, 0.689, 0.968], [3.271, 6.369, 4.44], [0.761, 0.14, 8.857], [7.071, 10.721, 10.162], [4.164, 4.846, 1.338], [3.033, 4.19, 8.212], [13.134, 9.518, 10.874], [4.595, 0.475, 10.358], [12.381, 2.952, 6.277], [8.245, 13.072, 9.306], [11.397, 10.825, 6.626], [13.293, 10.799, 3.424], [1.901, 2.999, 12.403], [7.266, 5.289, 8.401], [8.849, 8.172, 6.147], [8.241, 4.335, 4.805], [2.487, 1.52, 5.029], [9.327, 2.039, 7.152], [3.448, 11.06, 1.648], [7.593, 6.067, 2.761], [11.471, 5.834, 8.713], [11.677, 7.97, 0.828], [0.108, 4.404, 2.784], [9.337, 8.039, 10.675], [2.103, 11.393, 5.459], [7.299, 4.899, 12.688], [1.65, 13.403, 13.28], [10.323, 3.643, 0.893], [6.309, 11.845, 3.74], [12.641, 0.565, 1.963], [3.826, 11.676, 7.75], [12.996, 6.185, 12.758], [10.75, 2.21, 10.292], [5.783, 9.889, 6.996]]}}, "run_times": ["a learned potential's quench at 0.5 K/ps in LAMMPS, 4 melts to a run, 4 runs (400 atoms): 6,628 to 7,552 s each on 4 vCPUs (AMD EPYC).", "a learned potential's quench of 6 small cells in LAMMPS (80 atoms): 224 s on 4 vCPUs (AMD EPYC).", "r²SCAN-D3 relaxation, 6 runs (80 to 82 atoms): 207 to 632 s each on 16 vCPUs (AMD EPYC).", "r²SCAN-D3 single point, 6 runs (80 to 82 atoms): 12 to 27 s each on 16 vCPUs (AMD EPYC, Intel Xeon).", "HSE06 single point, 6 runs (80 to 82 atoms): 26 to 45 s each on 16 vCPUs (AMD EPYC)."]}